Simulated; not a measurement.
{"formula": "ScZr3Co2", "space_group": "Pmc2_1", "property": "relaxed structure and formation energy", "method": {"name": "r²SCAN", "program": "dft", "known_error": "On magnetic metals in our tests, it missed measured formation enthalpies by 0.08 eV per atom and volumes by 2% on average. Its competing phases and elements may have used any of our builds. Put on one zero, their energies agreed within 0.13 meV per atom in nine of ten, but about one magnetic run in fifty ended in another state."}, "notes": ["A learned potential took the relaxation's first steps, and DFT finished it. No distortion of lower symmetry was looked for, except any that an order of spins or orbitals brings, so the crystal may be unstable against one.", "The hull is built from a list of measured and predicted phases of these elements, in the same method. Most of those were relaxed by a learned potential and then loosely by DFT, which in a few left the potential's cell as it was.", "In our tests the cohesive energies of 22 transition metals missed by 0.4 eV per atom on average, and a compound carries its elements' errors in proportion.", "The states at the Fermi level are averaged over about 0.1 eV.", "A label such as Zr1 counts that element's sites, in the structure's order.", "The formation energy is relative to hcp Sc (ferromagnetic in r²SCAN, unlike the real metal; the moments lower that metal by about 40 meV per Sc atom), ω-Zr (lower in r²SCAN than its usual form) and ferromagnetic fcc Co (lower in r²SCAN than its usual form).", "Our list of phases has no other structure of this formula, so none was compared.", "r²SCAN puts the magnetic metals Cr, Fe and Co too low in energy beside many of their compounds, so one that has been made can seem unstable, most of all where that element is among its competing phases. In our tests, the formation energies of CoSb, Co₂P, Zr₂Co, HfCo₂, FeGe, FeSi and Cr₃Si lay about 0.1 to 0.2 eV per atom above measured ones, but those of Pt's alloys with Cr or Fe (CrPt₃, FePt, FePt₃ and Fe₃Pt) lay about as far below.", "r²SCAN can give a metal moments that are too large, or that the real one lacks, and can choose the wrong order."], "values": {"formation_energy_eV_per_atom": -0.128, "energy_above_hull_meV_per_atom": 106, "cohesive_energy_eV_per_atom": 5.22, "band_gap_eV": 0.0, "states_at_fermi_level_per_eV_per_atom": 0.93, "unenhanced_sommerfeld_coefficient_mJ_per_K2_per_mol_of_atoms": 2.18, "density_g_per_cm3": 6.34, "volume_Å3_per_atom": 19.06, "magnetic_order": "antiferromagnetic", "kind_of_order_is_decided_in_this_method": true, "net_moment_μB_per_formula_unit": 0.0, "dimensions_of_bonding": 3, "is_polar": true, "nearest_neighbours_Å": {"Zr–Co": 2.53, "Sc–Co": 2.72}, "neighbours": {"Sc": "4 Co (2 at 2.72 and 2 at 2.75 Å), 2 Sc at 3.24 Å and 8 Zr at 3.24 to 3.61 Å", "Zr1": "3 Co (2 at 2.57 and 1 at 2.69 Å), 8 Zr at 3.09 to 3.41 Å and 2 Sc at 3.34 and 3.35 Å", "Zr2": "3 Co (1 at 2.53 and 2 at 2.61 Å), 6 Zr at 3.09 to 3.52 Å and 4 Sc (2 at 3.24 and 2 at 3.33 Å) [1 more Co at 3.39 Å]", "Zr3": "4 Co (2 at 2.69 and 2 at 2.74 Å), 8 Zr at 3.22 to 3.52 Å and 2 Sc at 3.61 Å", "Co1": "7 Zr (2 at 2.61, 3 at 2.69 and 2 at 2.74 Å)", "Co2": "3 Zr (1 at 2.53 and 2 at 2.57 Å) and 4 Sc (2 at 2.72 and 2 at 2.75 Å)"}, "shortest_distances_of_other_pairs_Å": {"Co–Co": 3.24}, "lowest_mixture_of_other_formulas": [{"formula": "ScZr2Co3", "space_group": "P-3m1", "share_of_atoms": 0.444, "formation_energy_eV_per_atom": -0.339, "structure_is_from": "Alexandria"}, {"formula": "ScZr8", "space_group": "P6/mmm", "share_of_atoms": 0.333, "formation_energy_eV_per_atom": -0.02, "structure_is_by_analogy": true}, {"formula": "ScZrCo2", "space_group": "Fm-3m", "share_of_atoms": 0.222, "formation_energy_eV_per_atom": -0.344, "structure_is_from": "the Materials Project"}], "energy_above_that_mixture_meV_per_atom": 106}, "structure": {"cell": {"a": 3.243, "b": 8.767, "c": 8.045}, "sites": [["Sc", "2a", 0, 0.075, 0], ["Zr", "2a", 0, 0.2811, 0.3509], ["Zr", "2b", 0.5, 0.2061, 0.6677], ["Zr", "2b", 0.5, 0.4427, 0.0217], ["Co", "2a", 0, 0.4275, 0.748], ["Co", "2b", 0.5, 0.065, 0.2754]], "relaxed_in": "r²SCAN", "before_relaxation": {"source": "a calculated one from the Alexandria database", "space_group": "Pmc2_1", "cell": {"a": 3.339, "b": 8.649, "c": 7.854}, "sites": [["Sc", "2a", 0, 0.0781, 0], ["Zr", "2a", 0, 0.286, 0.3549], ["Zr", "2b", 0.5, 0.2023, 0.6713], ["Zr", "2b", 0.5, 0.4401, 0.0296], ["Co", "2a", 0, 0.4093, 0.7554], ["Co", "2b", 0.5, 0.0795, 0.2781]]}}, "run_times": {"relaxation_and_ground_state": ["The learned potential PET-OMat, first guess at the structure, which DFT may not use (12 atoms): 9 s on 4 vCPUs (AMD EPYC).", "r²SCAN single point (12 atoms, 40 k-points, spin-polarised): 5.3 min on 4 vCPUs (AMD EPYC).", "r²SCAN relaxation, 3 runs (spin-polarised): from 62 s (12 atoms, 192 k-points, 7 steps) to 71 s (12 atoms, 192 k-points, 6 steps) on 16 vCPUs (AMD EPYC), summing to 3.4 min.", "r²SCAN single point, 5 runs (12 atoms, light settings): from 24 s (144 k-points) to 59 s (144 k-points, spin-polarised) on 4 vCPUs (AMD EPYC), summing to 4.0 min.", "r²SCAN single point, 17 runs (spin-polarised): from 18 s (12 atoms, 144 k-points, light settings) to 95 s (24 atoms, 192 k-points) on 16 vCPUs (AMD EPYC), summing to 13 min.", "r²SCAN single point with band energies (12 atoms, 384 k-points, bands at 284 k-points, spin-polarised): 94 s on 16 vCPUs (AMD EPYC).", "Together these used 5.3 vCPU-hours."]}}